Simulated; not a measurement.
{"formula": "C20H13ClN2O3S", "space_group": "P-1", "property": "Bader charges", "method": {"name": "r²SCAN+rVV10, with Bader's analysis of the density", "program": "our DFT code", "known_error": "In our tests on over 100 crystals, our DFT code's and VASP's mean charges of an element differed by 0.01 e in the median, and by about 0.3 e at most, in perchlorates, where our DFT code's match a calculation with all the electrons."}, "notes": ["Sites are numbered by element in the order of the structure's list, and are given only where an element's atoms differ by 0.05 e or more.", "A Bader charge is not an oxidation state: in a salt it's usually smaller, and in an alloy it also counts how the atoms share the space.", "Our own script averages the atoms' charges, and gives any maximum of the density on a bond between two like atoms of a non-metal or metalloid to those atoms.", "The remaining notes are on the crystal's structure and ground state.", "In a crystal of molecules, the gap in r²SCAN+rVV10 was typically 35 to 45% narrower than by G₀W₀ in our tests."], "values": {"mean_charges_e": {"C": 0.11, "H": 0.08, "O": -0.73, "N": -0.45, "S": 0.18, "Cl": -0.24}, "charges_of_unlike_sites_e": {"C1": 0.0, "C2": -0.03, "C3": -0.01, "C4": 0.31, "C5": -0.05, "C6": -0.06, "C7": 0.02, "C8": -0.05, "C9": 0.4, "C10": -0.04, "C11": 0.02, "C12": -0.03, "C13": 0.07, "C14": 0.04, "C15": -0.1, "C16": 1.5, "C17": 0.22, "C18": -0.12, "C19": 0.03, "C20": 0.02, "H1": 0.1, "H2": 0.08, "H3": 0.08, "H4": 0.09, "H5": 0.11, "H6": 0.07, "H7": 0.06, "H8": 0.05, "H9": 0.1, "H10": 0.05, "H11": 0.05, "H12": 0.06, "H13": 0.12, "O1": -0.49, "O2": -1.22, "O3": -0.49, "N1": -1.27, "N2": 0.36}, "mean_basin_volumes_Å3": {"C": 10.0, "H": 6.3, "O": 16.8, "N": 8.9, "S": 25.6, "Cl": 30.8}}, "structure": {"cell": {"a": 7.729, "b": 9.385, "c": 12.206, "alpha": 92.66, "beta": 94.49, "gamma": 108.2}, "sites": [["C", "2i", -0.0108, 0.0749, 0.2204], ["C", "2i", 0.03, 0.2675, 0.722], ["C", "2i", 0.0338, 0.8656, 0.8794], ["C", "2i", 0.0169, 0.8507, 0.3724], ["C", "2i", 0.0557, 0.5551, 0.1616], ["C", "2i", 0.1029, 0.6737, 0.2423], ["C", "2i", 0.1066, 0.1717, 0.0522], ["C", "2i", 0.125, 0.5052, 0.8847], ["C", "2i", 0.1545, 0.0521, 0.2534], ["C", "2i", 0.2093, 0.3266, 0.7704], ["C", "2i", 0.2204, 0.5756, 0.5652], ["C", "2i", 0.2573, 0.4457, 0.851], ["C", "2i", 0.2712, 0.149, 0.0854], ["C", "2i", 0.2686, 0.6864, 0.6509], ["C", "2i", 0.298, 0.0887, 0.1858], ["C", "2i", 0.2928, 0.0502, 0.4428], ["C", "2i", 0.3351, 0.5872, 0.4817], ["C", "2i", 0.4332, 0.8036, 0.6553], ["C", "2i", 0.4542, 0.184, 0.4307], ["C", "2i", 0.4937, 0.7078, 0.481], ["H", "2i", 0.0602, 0.8077, 0.4478], ["H", "2i", 0.1022, 0.1159, 0.6109], ["H", "2i", 0.1198, 0.9526, 0.7258], ["H", "2i", 0.0889, 0.2158, 0.9732], ["H", "2i", 0.0978, 0.4804, 0.564], ["H", "2i", 0.1639, 0.8498, 0.9045], ["H", "2i", 0.1589, 0.5076, 0.1365], ["H", "2i", 0.1623, 0.5987, 0.9467], ["H", "2i", 0.1802, 0.6799, 0.7161], ["H", "2i", 0.2437, 0.7214, 0.2782], ["H", "2i", 0.3127, 0.2794, 0.7451], ["H", "2i", 0.398, 0.4923, 0.8867], ["H", "2i", 0.4231, 0.2826, 0.5871], ["O", "2i", 0.1522, 0.359, 0.3985], ["O", "2i", 0.2736, 0.0018, 0.5345], ["O", "2i", 0.384, 0.485, 0.3157], ["N", "2i", 0.1704, 0.9842, 0.3538], ["N", "2i", 0.2871, 0.4691, 0.3921], ["S", "2i", 0.4914, 0.9371, 0.7699], ["Cl", "2i", 0.443, 0.1914, -0.0028]], "relaxed_in": "r²SCAN+rVV10", "starting_structure": "a measured one from the Crystallography Open Database"}, "ground_state": {"method": "r²SCAN+rVV10", "program": "our DFT code", "energy_above_hull_meV_per_atom": 346, "magnetic_order": "none"}, "notes_on_the_results": {"notes": ["The basins leave out 3% of the cell, where the density is under 0.001 electrons per bohr³.", "The remaining notes are on the crystal's structure and ground state.", "Its volume ends 6% smaller than in the measured structure from which it began. The calculation leaves out thermal and zero-point expansion."]}, "run_times": {"this_property": ["Our DFT code, r²SCAN+rVV10 single point with Bader charges (80 atoms, 60 k-points): 89 s on 16 vCPUs (Intel Xeon)."]}}